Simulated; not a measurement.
{"formula": "K2Cu5(OH)4Cl8·2H2O", "space_group": "Pc", "property": "band gap and magnetic moments under pressure", "method": {"name": "r²SCAN, from cells of slightly less and more volume with the shape and atoms relaxed, at 0 K", "program": "dft", "known_error": "In our tests of r²SCAN on nine mostly stiff crystals without moments, the gap's dE/d ln V was on average 1.0 eV from the measured one and its dE/dP 7 meV per GPa, though a soft crystal's error per GPa can be many times that, and those tests say nothing of a magnet's slopes."}, "notes": ["The remaining notes are on the crystal's structure and ground state.", "r²SCAN can choose the wrong magnetic order, or give one to a crystal that really has none."], "caution": "Some of these results are doubtful; see the notes after them.", "structure": {"cell": {"a": 11.612, "b": 6.538, "c": 11.75, "beta": 91.72}, "sites": [["K", "2a", 0, 0.1396, 0], ["K", "2a", 0.1642, 0.3545, 0.6359], ["Cu", "2a", 0.3696, 0.242, 0.0128], ["Cu", "2a", 0.5723, 0.0946, 0.5548], ["Cu", "2a", 0.5834, 0.248, 0.8148], ["Cu", "2a", 0.6003, 0.4052, 0.0756], ["Cu", "2a", 0.8029, 0.2612, 0.6172], ["O", "2a", 0.0188, 0.3522, 0.2131], ["O", "2a", 0.1555, 0.1475, 0.4019], ["O", "2a", 0.4986, 0.3878, 0.9346], ["O", "2a", 0.5052, 0.1623, 0.1091], ["O", "2a", 0.6669, 0.3384, 0.5211], ["O", "2a", 0.673, 0.1164, 0.6961], ["H", "2a", 0.0465, 0.2484, 0.266], ["H", "2a", 0.1817, 0.2865, 0.3894], ["H", "2a", 0.2182, 0.0654, 0.3747], ["H", "2a", 0.4707, 0.4813, 0.4053], ["H", "2a", 0.483, 0.1497, 0.1881], ["H", "2a", 0.689, 0.3518, 0.4421], ["H", "2a", 0.7018, 0.014, 0.2253], ["H", "2a", 0.9448, 0.391, 0.2416], ["Cl", "2a", 0.2287, 0.3735, 0.9022], ["Cl", "2a", 0.2514, 0.1227, 0.142], ["Cl", "2a", 0.4466, 0.3482, 0.6817], ["Cl", "2a", 0.4564, 0.1096, 0.3946], ["Cl", "2a", 0.7152, 0.3879, 0.2353], ["Cl", "2a", 0.7221, 0.1509, 0.9483], ["Cl", "2a", 0.9215, 0.3756, 0.4863], ["Cl", "2a", 0.9394, 0.1296, 0.7293]], "relaxed_in": "r²SCAN", "starting_structure": "a measured one from the Crystallography Open Database"}, "values": {"gap_slope_with_pressure_meV_per_GPa": -23.5, "gap_slope_with_log_volume_eV": 0.56, "least_direct_gap_slope_with_log_volume_eV": 0.56, "log_moment_slope_with_log_volume": 0.07, "hydrostatic_bulk_modulus_GPa": 23.8}, "ground_state": {"method": "r²SCAN", "program": "dft", "energy_above_hull_meV_per_atom": 0, "band_gap_eV": 1.01, "magnetic_order": "ferrimagnetic"}, "notes_on_the_results": {"notes": ["With 2% less and more volume (steps of 0.02 in ln V), and the shape and atoms relaxed, in the same magnetic order, the pressure changes by +0.51 and −0.45 GPa, which is a bulk modulus of 23.8 GPa. Each 1% of volume changes a by 0.27%, b by 0.40% and c by 0.34%, and the angles too.", "The r²SCAN gap changes by −11 meV when squeezed and by +12 meV when stretched, so dE/d ln V is 0.56 eV and dE/dP is −23.5 meV per GPa.", "The gap stays direct, so the least direct gap has nearly the same slope.", "The integral of the spin density's size, which is 0.17 μB per atom, changes by −0.15% when squeezed and by +0.14% when stretched, so d ln m/d ln V is 0.07. The net moment doesn't change.", "A slope of under 1 eV in the volume is within the method's error, so even its sign is unsure.", "The remaining notes are on the crystal's structure and ground state.", "The crystal's relaxation began in space group P2_1/c with 58 atoms in the primitive cell, and didn't keep that symmetry.", "Without a U, the gap in r²SCAN of a compound with moments on an open d shell can be several times too narrow."]}, "run_times": {"this_property": ["r²SCAN relaxation in a fixed cell, 7 runs (58 atoms, 54 k-points, spin-polarised): from 5.0 min (5 steps) to 11 min (7 steps) on 16 vCPUs (Intel Xeon), summing to 53 min.", "r²SCAN single point with band energies, 3 runs (58 atoms, 54 k-points, bands at 24 k-points, spin-polarised): 1.9 to 3.5 min each on 16 vCPUs (Intel Xeon), summing to 8.2 min.", "Together these used 16 vCPU-hours."]}}